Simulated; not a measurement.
{"formula": "TbNiGa", "space_group": "Pnma", "property": "surface energy and work function", "of": {"face": "(0 0 1)", "termination": "Tb, with Ni at 0.75 Å beneath it as cut"}, "method": {"name": "r²SCAN on a slab", "program": "our DFT code", "known_error": "In our r²SCAN tests, work functions were 0.2 eV too low on average and up to 0.7 (37 faces of 16 crystals), and five elements' mean surface energies within 21% of measurement; compounds' are untested."}, "notes": ["The slab has no spin, so any moment that Ni would take up at the face is left out.", "The surface stress is rough: in our test on one face of a metal, it went from 0.8 to 1.9 N/m with the mesh and the thickness.", "The cut breaks 20.3 Tb–Ga (2.98 to 3.01 Å), 20.3 Tb–Ni (2.93 to 3.25 Å), 6.8 Ni–Ga (2.50 Å) and 6.8 Tb–Tb (3.52 Å) bonds per nm², for the two new faces together.", "The slab is bare and stoichiometric. A learned potential (PET-OMat) chose its cut and starting positions, from which r²SCAN relaxed it. A reconstruction may have been missed, and no other thickness was tried.", "The remaining notes are on the crystal's structure and ground state.", "Tb is calculated as trivalent, with its 4f electrons held in the core, so their moment and levels are left out. Its PAW file is pslibrary's, regenerated with an added f projector that was set by agreement with VASP."], "caution": "The crystal's structure or ground state is in some doubt; see the notes after the results.", "structure": {"cell": {"a": 6.873, "b": 4.297, "c": 7.222}, "sites": [["Tb", "4c", 0.0205, 0.25, 0.1959], ["Ni", "4c", 0.2952, 0.25, 0.9081], ["Ga", "4c", 0.1765, 0.25, 0.5805]], "relaxed_in": "r²SCAN", "starting_structure": "a calculated one from the Materials Project", "slab": {"atoms": 24, "thickness_A": 14.4, "surface_cell": {"a": 4.3, "b": 6.87, "gamma": 90.0}}}, "values": {"surface_energy_J_per_m2": 1.66, "work_function_eV": 3.06, "tensile_surface_stress_averaged_over_directions_N_per_m": 2.0, "outer_atoms_move_out_from_slab_middle_A": {"Tb": -0.15}}, "ground_state": {"method": "r²SCAN", "program": "our DFT code", "energy_above_hull_meV_per_atom": 0, "magnetic_order_without_4f_moments": "none"}, "notes_on_the_results": {"notes": ["Another cut of this face gives 1.64 J/m².", "The remaining notes are on the crystal's structure and ground state.", "Learned potentials relaxed some other structures of this formula and put them higher, and DFT didn't calculate them, so one may still be lower."]}, "run_times": {"this_property": ["The learned potential PET-OMat, first guess at the structure, which DFT may not use (12 atoms): 7 s on 4 vCPUs (Intel Xeon).", "The learned potential PET-OMat, screening and relaxations of candidate slabs, 3 runs (at most 112 atoms): from 37 s (1 face) to 2.8 min (13 faces) on 16 vCPUs, summing to 4.6 min.", "Our DFT code, r²SCAN relaxation in a fixed cell, 6 runs (cell with vacuum): from 25 s (24 atoms, 45 k-points, 5 steps) to 1.7 min (48 atoms, 27 k-points, 5 steps) on 16 vCPUs, summing to 5.9 min.", "Our DFT code, r²SCAN single point, 3 runs: from 66 s (12 atoms, 1,040 k-points) to 7.1 min (36 atoms, 78 k-points, cell with vacuum) on 4 vCPUs, summing to 12 min.", "Our DFT code, r²SCAN single point, 7 runs: from 29 s (12 atoms, 936 k-points) to 2.0 min (48 atoms, 52 k-points, cell with vacuum) on 16 vCPUs, summing to 8.4 min.", "Together these used 5.8 vCPU-hours.", "These runs were for 6 cuts of its faces together."]}}